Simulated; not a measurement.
{"material": "Y₅Sn₃ on 6H-SiC(000-1)", "family": "contacts to silicon carbide", "design": {"semiconductor": "6H-SiC", "face": "(000-1)", "contact": "Y5Sn3"}, "name": "Y₅Sn₃ on 6H-SiC(000-1)", "semiconductor": "6H-SiC", "semiconductor_face": "(000-1)", "contact": "Y5Sn3", "contact_structure": "relaxed from COD 1527516", "contact_space_group": "P6_3/mcm", "spin": "none, so any magnetic order is left out", "terminating_element": null, "segregated_element": null, "method": "Periodic cells of alternating semiconductor and contact, each with two interfaces and its own orientation of the contact, which takes the strain. The learned potential PET-MAD chose each cell's endings and arrangement. Our DFT code then relaxed all but the semiconductor's middle in r²SCAN (PAW, 480 eV). A barrier joins r²SCAN's Fermi level to the bulk's HSE06 band edges through the electrostatic potential in that middle, with spin–orbit coupling in the valence edge. It is the named face's, and the interface energy is the mean of that face's and the opposite one's. The interface energy is against the bulk semiconductor and the strained contact, whose strain energy is the learned potential's, at the chemical potentials given, which are in the middle of any range that is left free, and against the pure element for any added atoms. That with no reservoir has each cell at the potentials that favour it least, of those that the two crystals allow. A relaxation has settled once its forces are under 0.12 eV/Å and the next step promises under 0.03 eV, or once they are under 0.35 eV/Å and two steps have gained under 0.03 eV.", "check_against_measurements": {"summary": "This method failed its comparison with measurements on such contacts. Against 8 published barriers of cleanly laid or reacted contacts on bare 6H-SiC, it was 0.39 eV off (root mean square), and 0.18 eV too high on average. Seven more, on oxygen-covered 3C-SiC, were 0.71 eV too low. Over all 15, the difference between two contacts was 0.51 eV off, which is worse than the 0.41 eV of predicting none, and had the right sign in only 12 of 23 pairs that differ by 0.2 eV or more. Most compounds, and interface energies, are unchecked. The calculated gaps are 0.11 to 0.14 eV under the measured ones in Hara's thesis (Kyoto University). So these values are this method's, and aren't known to be a real contact's.", "properties": {}}, "notes": ["with one cell, the barrier is that of the arrangement found, and another search could give a different one", "on this polar face the barrier is rough, as the potential's slope in the semiconductor's middle is followed in a straight line to the face", "every interface is clean and at 0 K; the search lets the outer 3 to 4 Å of each crystal mix, which for a reactive metal can take up most or all of the contact, as that may be only 11 Å thick", "the search is short and can miss the lowest arrangement, and the barriers have no image lowering or band bending", "the k-mesh is shifted to leave out the zone's centre, so states at a band's very edge aren't sampled; a negative barrier means that the Fermi level lies in the band, and its size is rough", "VASP supplied the band edges' small steps from the k-mesh to the true extrema, and the spin–orbit shift", "the search could add or remove outer atoms, so the element that meets the contact needn't be the one that usually ends this face"], "electron_barrier_eV": 1.26, "hole_barrier_eV": 1.65, "hse06_band_gap_eV": 2.91, "interface_energy_J_per_m2": 1.55, "interface_energy_with_no_reservoir_J_per_m2": 1.74, "values_are": "means over the cells", "cells_without_a_result": 0, "barrier_standard_error_eV": 0.27, "barrier_standard_error_is": "from the 0.27 eV by which such a contact's cells usually scatter", "chemical_potentials_against_the_elements_eV": {"Si": -0.36, "C": -0.36, "Y": -0.75, "Sn": -1.25}, "cells": [{"contact_face": "(0001)", "contact_strains_percent": [3.0, 3.0], "area_angstrom2": 73.8, "formula": "C81Si81Sn16Y29", "electron_barrier_eV": 1.26, "hole_barrier_eV": 1.65, "interface_energy_J_per_m2": 1.55, "rough_electron_barrier_at_the_opposite_face_eV": 1.17, "k_mesh": [4, 4, 1], "largest_force_eV_per_angstrom": 0.053, "relaxation_settled": true, "thickest_mixed_layer_angstrom": 0.0, "contact_atoms": 45, "contact_atoms_over_3.6_angstrom_from_the_semiconductors": 32, "structure_from_the_learned_potential": {"lattice_angstrom": [[9.23, 0.0, 0.0], [4.615, 7.993, 0.0], [2.412, -2.896, 40.655]], "species": ["Sn", "Sn", "Sn", "Y", "Y", "Y", "Y", "Y", "Sn", "Y", "Y", "Sn", "Y", "Sn", "Si", "Si", "Si", "Si", "Si", "Si", "Si", "Si", "Si", "C", "C", "C", "C", "C", "C", "C", "C", "C", "Si", "Si", "Si", "Si", "Si", "Si", "Si", "Si", "Si", "C", "C", "C", "C", "C", "C", "C", "C", "C", "Si", "Si", "Si", "Si", "Si", "Si", "Si", "Si", "Si", "C", "C", "C", "C", "C", "C", "C", "C", "C", "Si", "Si", "Si", "Si", "Si", "Si", "Si", "Si", "Si", "C", "C", "C", "C", "C", "C", "C", "C", "C", "Si", "Si", "Si", "Si", "Si", "Si", "Si", "Si", "Si", "C", "C", "C", "C", "C", "C", "C", "C", "C", "Si", "Si", "Si", "Si", "Si", "Si", "Si", "Si", "Si", "C", "C", "C", "C", "C", "C", "C", "C", "C", "Si", "Si", "Si", "Si", "Si", "Si", "Si", "Si", "Si", "C", "C", "C", "C", "C", "C", "C", "C", "C", "Si", "Si", "Si", "Si", "Si", "Si", "Si", "Si", "Si", "C", "C", "C", "C", "C", "C", "C", "C", "C", "Si", "Si", "Si", "Si", "Si", "Si", "Si", "Si", "Si", "C", "C", "C", "C", "C", "C", "C", "C", "C", "Y", "Y", "Y", "Y", "Y", "Sn", "Y", "Sn", "Sn", "Y", "Y", "Sn", "Y", "Y", "Y", "Sn", "Sn", "Sn", "Y", "Y", "Y", "Y", "Y", "Sn", "Sn", "Y", "Sn", "Y", "Y", "Y", "Y"], "cartesian_positions_angstrom": [[7.047, 7.642, -15.956], [7.043, 1.388, -15.933], [10.835, 4.51, -15.855], [4.098, 2.546, -15.937], [7.506, 4.514, -15.954], [4.099, 6.458, -15.912], [9.774, 1.754, -14.101], [9.913, 7.251, -14.073], [3.405, 1.374, -12.987], [6.548, 6.353, -12.964], [6.387, 2.78, -12.882], [12.741, 7.51, -12.904], [3.026, 4.395, -12.873], [9.017, 4.499, -12.906], [9.206, 7.13, -10.463], [4.702, 4.481, -10.443], [9.197, 1.768, -10.438], [3.095, 1.779, -10.416], [7.723, 4.44, -10.385], [10.706, 4.456, -10.373], [12.329, 7.088, -10.352], [6.113, 7.156, -10.33], [6.158, 1.692, -10.335], [3.095, 3.591, -9.868], [7.687, 6.23, -9.796], [10.74, 6.237, -9.793], [6.186, 3.523, -9.793], [1.53, 0.94, -9.769], [4.593, 0.87, -9.73], [9.228, 3.533, -9.734], [7.712, 0.856, -9.711], [4.622, 6.211, -9.696], [3.081, 3.571, -7.91], [7.689, 6.222, -7.88], [10.757, 6.225, -7.879], [1.534, 0.906, -7.874], [6.167, 3.542, -7.879], [4.606, 0.881, -7.86], [9.229, 3.546, -7.852], [4.619, 6.215, -7.836], [7.702, 0.877, -7.842], [4.614, 2.672, -7.276], [9.227, 5.332, -7.261], [12.296, 5.331, -7.258], [1.552, 2.678, -7.26], [7.68, 7.992, -7.255], [6.163, 5.319, -7.254], [10.765, 7.993, -7.244], [7.694, 2.657, -7.24], [4.628, 7.995, -7.232], [0.006, 0.002, -5.341], [1.546, 2.67, -5.353], [3.073, 5.328, -5.353], [3.073, -0.0, -5.352], [4.614, 2.67, -5.361], [6.159, 5.325, -5.352], [6.153, -0.0, -5.347], [7.692, 2.662, -5.344], [9.23, 5.332, -5.354], [7.692, 0.886, -4.718], [9.232, 3.554, -4.726], [10.768, 6.217, -4.722], [1.541, 0.893, -4.72], [3.08, 3.555, -4.723], [4.616, 6.214, -4.726], [4.613, 0.891, -4.729], [6.154, 3.551, -4.723], [7.693, 6.217, -4.722], [7.692, 0.888, -2.831], [9.23, 3.553, -2.831], [10.768, 6.217, -2.831], [1.538, 0.888, -2.831], [3.077, 3.553, -2.831], [4.615, 6.217, -2.831], [4.615, 0.888, -2.831], [6.153, 3.553, -2.831], [7.692, 6.217, -2.831], [6.153, 1.776, -2.204], [7.692, 4.441, -2.204], [9.23, 7.105, -2.204], [9.23, 1.776, -2.204], [10.768, 4.441, -2.204], [12.307, 7.105, -2.204], [3.077, 1.776, -2.204], [4.615, 4.441, -2.204], [6.153, 7.105, -2.204], [6.153, 1.776, -0.317], [7.692, 4.441, -0.317], [9.23, 7.105, -0.317], [9.23, 1.776, -0.317], [10.768, 4.441, -0.317], [12.307, 7.105, -0.317], [3.077, 1.776, -0.317], [4.615, 4.441, -0.317], [6.153, 7.105, -0.317], [0.0, 0.0, 0.307], [1.538, 2.664, 0.307], [3.077, 5.329, 0.307], [3.077, 0.0, 0.307], [4.615, 2.664, 0.307], [6.153, 5.329, 0.307], [6.153, 0.0, 0.307], [7.692, 2.664, 0.307], [9.23, 5.329, 0.307], [0.0, 0.0, 2.2], [1.538, 2.664, 2.2], [3.077, 5.329, 2.2], [3.077, 0.0, 2.2], [4.615, 2.664, 2.2], [6.153, 5.329, 2.2], [6.153, 0.0, 2.2], [7.692, 2.664, 2.2], [9.23, 5.329, 2.2], [6.153, 1.776, 2.831], [7.692, 4.441, 2.831], [9.23, 7.105, 2.831], [9.23, 1.776, 2.831], [10.768, 4.441, 2.831], [12.307, 7.105, 2.831], [3.077, 1.776, 2.831], [4.615, 4.441, 2.831], [6.153, 7.105, 2.831], [6.153, 1.774, 4.715], [7.692, 4.438, 4.723], [9.229, 7.102, 4.716], [9.232, 1.776, 4.722], [10.766, 4.438, 4.721], [12.305, 7.104, 4.719], [3.075, 1.776, 4.716], [4.614, 4.438, 4.72], [6.154, 7.103, 4.721], [7.691, 0.89, 5.346], [9.23, 3.551, 5.362], [10.764, 6.214, 5.347], [1.543, 0.889, 5.351], [3.074, 3.549, 5.35], [4.613, 6.214, 5.342], [4.613, 0.886, 5.34], [6.153, 3.546, 5.349], [7.696, 6.214, 5.351], [4.608, 0.884, 7.218], [4.612, 6.213, 7.224], [1.543, 0.89, 7.238], [7.698, 0.893, 7.228], [10.764, 6.205, 7.232], [7.698, 6.207, 7.238], [3.065, 3.549, 7.237], [6.153, 3.548, 7.233], [9.232, 3.552, 7.258], [9.236, 0.005, 7.832], [6.15, 0.001, 7.83], [7.7, 7.984, 7.859], [6.158, 5.32, 7.838], [12.297, 5.323, 7.849], [4.606, 2.654, 7.852], [7.692, 2.668, 7.874], [9.232, 5.322, 7.894], [10.764, 2.66, 7.89], [10.768, 7.985, 9.7], [4.63, 7.979, 9.721], [7.697, 7.985, 9.757], [3.08, 5.336, 9.751], [6.128, 5.336, 9.726], [4.608, 2.651, 9.739], [1.583, 2.661, 9.806], [7.659, 2.631, 9.778], [9.227, 5.365, 9.815], [4.61, 6.226, 10.26], [7.713, 0.865, 10.398], [1.568, 0.856, 10.434], [7.663, 6.205, 10.45], [10.785, 6.25, 10.445], [3.082, 3.577, 10.448], [6.108, 3.545, 10.413], [4.621, 0.875, 10.492], [9.23, 3.55, 10.51], [9.388, 1.603, 12.182], [10.853, 4.748, 12.359], [7.4, 4.392, 12.171], [6.446, 0.128, 12.395], [7.651, 7.652, 12.589], [4.617, 6.214, 12.498], [4.36, 2.976, 12.517], [10.344, 6.49, 15.039], [2.169, 1.768, 14.732], [13.412, 7.652, 15.183], [8.786, 3.502, 15.329], [5.908, 4.7, 15.1], [5.573, 1.621, 15.38], [7.604, 6.98, 16.497], [3.066, 4.294, 16.417], [9.46, 4.726, 18.28], [4.837, 6.502, 18.252], [4.042, 1.621, 18.264], [9.907, 1.618, 18.324], [11.126, 7.621, 18.273], [6.54, 3.562, 18.339], [7.644, 6.94, 19.864], [3.036, 4.295, 19.85], [2.001, 1.62, 21.49], [5.853, 4.719, 21.504], [8.774, 3.567, 21.499], [10.474, 6.511, 21.487], [5.384, 1.614, 21.497], [13.381, 7.674, 21.492], [7.642, 6.95, 23.138], [3.03, 4.284, 23.141]]}, "structure_relaxed_in_r2scan": {"lattice_angstrom": [[9.23, 0.0, 0.0], [4.615, 7.993, 0.0], [2.385, -2.885, 40.647]], "species": ["Sn", "Sn", "Sn", "Y", "Y", "Y", "Y", "Y", "Sn", "Y", "Y", "Sn", "Y", "Sn", "Si", "Si", "Si", "Si", "Si", "Si", "Si", "Si", "Si", "C", "C", "C", "C", "C", "C", "C", "C", "C", "Si", "Si", "Si", "Si", "Si", "Si", "Si", "Si", "Si", "C", "C", "C", "C", "C", "C", "C", "C", "C", "Si", "Si", "Si", "Si", "Si", "Si", "Si", "Si", "Si", "C", "C", "C", "C", "C", "C", "C", "C", "C", "Si", "Si", "Si", "Si", "Si", "Si", "Si", "Si", "Si", "C", "C", "C", "C", "C", "C", "C", "C", "C", "Si", "Si", "Si", "Si", "Si", "Si", "Si", "Si", "Si", "C", "C", "C", "C", "C", "C", "C", "C", "C", "Si", "Si", "Si", "Si", "Si", "Si", "Si", "Si", "Si", "C", "C", "C", "C", "C", "C", "C", "C", "C", "Si", "Si", "Si", "Si", "Si", "Si", "Si", "Si", "Si", "C", "C", "C", "C", "C", "C", "C", "C", "C", "Si", "Si", "Si", "Si", "Si", "Si", "Si", "Si", "Si", "C", "C", "C", "C", "C", "C", "C", "C", "C", "Si", "Si", "Si", "Si", "Si", "Si", "Si", "Si", "Si", "C", "C", "C", "C", "C", "C", "C", "C", "C", "Y", "Y", "Y", "Y", "Y", "Sn", "Y", "Sn", "Sn", "Y", "Y", "Sn", "Y", "Y", "Y", "Sn", "Sn", "Sn", "Y", "Y", "Y", "Y", "Y", "Sn", "Sn", "Y", "Sn", "Y", "Y", "Y", "Y"], "cartesian_positions_angstrom": [[7.069, 7.639, -15.969], [7.068, 1.371, -15.93], [10.84, 4.492, -15.842], [4.129, 2.553, -15.927], [7.545, 4.503, -15.946], [4.137, 6.418, -15.891], [9.779, 1.713, -14.037], [9.952, 7.256, -14.036], [3.416, 1.362, -12.985], [6.594, 6.34, -12.972], [6.444, 2.784, -12.87], [12.766, 7.44, -12.904], [3.063, 4.341, -12.809], [9.069, 4.493, -12.946], [9.192, 7.123, -10.458], [4.714, 4.475, -10.439], [9.18, 1.781, -10.48], [3.084, 1.771, -10.404], [7.696, 4.446, -10.387], [10.694, 4.455, -10.334], [12.337, 7.089, -10.353], [6.116, 7.15, -10.375], [6.145, 1.69, -10.365], [3.083, 3.589, -9.874], [7.681, 6.223, -9.77], [10.742, 6.234, -9.796], [6.179, 3.518, -9.768], [1.517, 0.938, -9.782], [4.587, 0.873, -9.732], [9.208, 3.539, -9.735], [7.701, 0.857, -9.722], [4.625, 6.21, -9.701], [3.075, 3.575, -7.905], [7.687, 6.22, -7.874], [10.751, 6.227, -7.877], [1.527, 0.903, -7.887], [6.164, 3.543, -7.871], [4.601, 0.878, -7.864], [9.222, 3.547, -7.855], [4.621, 6.216, -7.844], [7.698, 0.88, -7.855], [4.606, 2.671, -7.272], [9.224, 5.33, -7.245], [12.295, 5.335, -7.255], [1.546, 2.677, -7.258], [7.675, 7.994, -7.248], [6.158, 5.319, -7.241], [10.761, 7.994, -7.24], [7.69, 2.656, -7.232], [4.622, 7.995, -7.232], [0.003, 0.002, -5.346], [1.542, 2.669, -5.356], [3.071, 5.329, -5.354], [3.069, 0.0, -5.353], [4.609, 2.669, -5.36], [6.155, 5.326, -5.349], [6.15, -0.001, -5.348], [7.69, 2.662, -5.344], [9.228, 5.332, -5.35], [7.69, 0.886, -4.716], [9.23, 3.554, -4.721], [10.766, 6.218, -4.718], [1.538, 0.894, -4.718], [3.076, 3.555, -4.722], [4.614, 6.216, -4.722], [4.61, 0.892, -4.726], [6.15, 3.55, -4.72], [7.69, 6.218, -4.718], [7.692, 0.888, -2.831], [9.23, 3.553, -2.831], [10.768, 6.217, -2.831], [1.538, 0.888, -2.831], [3.077, 3.553, -2.831], [4.615, 6.217, -2.831], [4.615, 0.888, -2.831], [6.153, 3.553, -2.831], [7.692, 6.217, -2.831], [6.153, 1.776, -2.204], [7.692, 4.441, -2.204], [9.23, 7.105, -2.204], [9.23, 1.776, -2.204], [10.768, 4.441, -2.204], [12.307, 7.105, -2.204], [3.077, 1.776, -2.204], [4.615, 4.441, -2.204], [6.153, 7.105, -2.204], [6.153, 1.776, -0.317], [7.692, 4.441, -0.317], [9.23, 7.105, -0.317], [9.23, 1.776, -0.317], [10.768, 4.441, -0.317], [12.307, 7.105, -0.317], [3.077, 1.776, -0.317], [4.615, 4.441, -0.317], [6.153, 7.105, -0.317], [0.0, 0.0, 0.307], [1.538, 2.664, 0.307], [3.077, 5.329, 0.307], [3.077, 0.0, 0.307], [4.615, 2.664, 0.307], [6.153, 5.329, 0.307], [6.153, 0.0, 0.307], [7.692, 2.664, 0.307], [9.23, 5.329, 0.307], [0.0, 0.0, 2.2], [1.538, 2.664, 2.2], [3.077, 5.329, 2.2], [3.077, 0.0, 2.2], [4.615, 2.664, 2.2], [6.153, 5.329, 2.2], [6.153, 0.0, 2.2], [7.692, 2.664, 2.2], [9.23, 5.329, 2.2], [6.153, 1.776, 2.831], [7.692, 4.441, 2.831], [9.23, 7.105, 2.831], [9.23, 1.776, 2.831], [10.768, 4.441, 2.831], [12.307, 7.105, 2.831], [3.077, 1.776, 2.831], [4.615, 4.441, 2.831], [6.153, 7.105, 2.831], [6.154, 1.777, 4.716], [7.693, 4.439, 4.722], [9.23, 7.104, 4.716], [9.232, 1.779, 4.72], [10.767, 4.439, 4.721], [12.307, 7.106, 4.72], [3.077, 1.777, 4.715], [4.615, 4.44, 4.72], [6.155, 7.106, 4.721], [7.692, 0.892, 5.344], [9.231, 3.553, 5.358], [10.766, 6.217, 5.345], [1.543, 0.891, 5.346], [3.075, 3.55, 5.348], [4.616, 6.217, 5.345], [4.615, 0.888, 5.338], [6.154, 3.549, 5.348], [7.695, 6.216, 5.347], [4.611, 0.889, 7.219], [4.615, 6.218, 7.234], [1.542, 0.895, 7.235], [7.701, 0.898, 7.23], [10.767, 6.208, 7.232], [7.699, 6.21, 7.236], [3.07, 3.553, 7.238], [6.157, 3.551, 7.238], [9.233, 3.554, 7.255], [9.236, 0.011, 7.834], [6.153, 0.003, 7.833], [7.698, 7.99, 7.851], [6.162, 5.324, 7.845], [12.299, 5.325, 7.85], [4.61, 2.659, 7.856], [7.694, 2.67, 7.875], [9.233, 5.327, 7.883], [10.767, 2.666, 7.882], [10.756, 7.996, 9.701], [4.629, 7.983, 9.726], [7.7, 7.993, 9.74], [3.085, 5.342, 9.754], [6.13, 5.341, 9.738], [4.603, 2.647, 9.746], [1.583, 2.655, 9.796], [7.66, 2.646, 9.782], [9.23, 5.367, 9.796], [4.611, 6.232, 10.264], [7.702, 0.876, 10.402], [1.569, 0.868, 10.427], [7.682, 6.224, 10.446], [10.778, 6.246, 10.438], [3.084, 3.571, 10.446], [6.12, 3.544, 10.426], [4.616, 0.879, 10.488], [9.234, 3.558, 10.494], [9.313, 1.62, 12.173], [10.867, 4.625, 12.291], [7.437, 4.486, 12.184], [6.434, 0.039, 12.381], [7.648, 7.814, 12.539], [4.652, 6.224, 12.486], [4.481, 3.011, 12.505], [10.272, 6.415, 14.961], [2.135, 1.793, 14.756], [13.402, 7.595, 15.172], [8.704, 3.489, 15.274], [5.858, 4.702, 15.16], [5.586, 1.596, 15.327], [7.611, 6.985, 16.487], [3.023, 4.259, 16.466], [9.464, 4.752, 18.276], [4.834, 6.48, 18.258], [4.015, 1.613, 18.255], [9.892, 1.621, 18.32], [11.126, 7.632, 18.302], [6.548, 3.541, 18.348], [7.637, 6.935, 19.856], [3.03, 4.284, 19.85], [2.025, 1.615, 21.504], [5.839, 4.733, 21.525], [8.763, 3.557, 21.509], [10.451, 6.486, 21.496], [5.389, 1.612, 21.505], [13.38, 7.663, 21.504], [7.647, 6.95, 23.149], [3.027, 4.283, 23.158]]}}], "notes_on_the_results": {"notes": ["the search could add or remove atoms at the chemical potentials given, as if from a reservoir, and the interface energy includes what that gained; had the two crystals been their only source, with pure elements left over, the same cells would give 1.74 J/m², or less if those elements reacted in turn"]}, "run_times": ["structure search with the learned potential PET-MAD (207 atoms): 1,190 s on 16 vCPUs (AMD EPYC).", "r²SCAN relaxation in our DFT code (207 atoms): 568 s on 16 vCPUs (Intel Xeon).", "r²SCAN single point in our DFT code (207 atoms): 749 s on 16 vCPUs (AMD EPYC)."]}